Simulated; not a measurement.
{"formula": "CaSeO4·2H2O", "space_group": "C2/c", "property": "infrared spectrum", "method": {"name": "r²SCAN+rVV10, from the harmonic vibrations at Γ and the Born charges, with the response to a field in r²SCAN", "program": "dft", "known_error": "In our tests of r²SCAN on 200 measured infrared and Raman lines of 41 crystals, half of the frequencies were within 1.6% and nine in ten within 7%, soft ones worst, but no intensity was compared with a measurement."}, "notes": ["By symmetry, the optical modes are 17Ag + 19Bg, seen in Raman spectra alone; and 16Au + 17Bu, seen in infrared spectra alone.", "Only a few kinds of bond are examined in naming a mode's motion, so it may also stretch others.", "The lines are at their harmonic, transverse frequencies. Stability away from Γ wasn't calculated. Intensities are areas, averaged over directions and for a mole of the formula as it's written. A relative one has the largest as 100, and is null where symmetry forbids the line. Brackets give the direction of the field that is absorbed. Only the main shares of the kinetic energy are given.", "Harmonic stretches of bonds to H lie several per cent above the real ones.", "The remaining notes are on the crystal's structure and ground state.", "The gap in r²SCAN+rVV10 is typically 20 to 30% too narrow, by our tests."], "values": {"infrared_active_lines": 33, "strongest_line_cm-1": 3575, "its_intensity_km_per_mol": 3008, "total_intensity_km_per_mol": 9170, "highest_polar_longitudinal_frequency_cm-1": 3642, "lines": [{"frequency_cm-1": 80, "symmetry": "Bu (⊥ b)", "relative_intensity": 0, "raman_active": false, "kinetic_energy": "O 95%", "motion": "turns SeO₄ groups"}, {"frequency_cm-1": 80, "symmetry": "Bg", "relative_intensity": null, "raman_active": true, "kinetic_energy": "O 63%, Se 23%"}, {"frequency_cm-1": 95, "symmetry": "Bg", "relative_intensity": null, "raman_active": true, "kinetic_energy": "O 42%, Se 40%, Ca 17%", "motion": "shifts SeO₄ groups"}, {"frequency_cm-1": 103, "symmetry": "Ag", "relative_intensity": null, "raman_active": true, "kinetic_energy": "O 74%, Se 21%"}, {"frequency_cm-1": 110, "symmetry": "Ag", "relative_intensity": null, "raman_active": true, "kinetic_energy": "O 49%, Se 30%, Ca 19%"}, {"frequency_cm-1": 111, "symmetry": "Bu (⊥ b)", "relative_intensity": 2, "raman_active": false, "kinetic_energy": "O 84%", "motion": "shifts H₂O groups"}, {"frequency_cm-1": 112, "symmetry": "Bg", "relative_intensity": null, "raman_active": true, "kinetic_energy": "O 89%", "motion": "shifts H₂O groups"}, {"frequency_cm-1": 116, "symmetry": "Au (∥ b)", "relative_intensity": 0, "raman_active": false, "kinetic_energy": "O 94%", "motion": "shifts H₂O groups"}, {"frequency_cm-1": 125, "symmetry": "Bg", "relative_intensity": null, "raman_active": true, "kinetic_energy": "O 86%", "motion": "turns SeO₄ groups"}, {"frequency_cm-1": 146, "symmetry": "Ag", "relative_intensity": null, "raman_active": true, "kinetic_energy": "O 84%", "motion": "shifts H₂O groups"}, {"frequency_cm-1": 152, "symmetry": "Bg", "relative_intensity": null, "raman_active": true, "kinetic_energy": "O 44%, Ca 28%, Se 26%"}, {"frequency_cm-1": 159, "symmetry": "Bu (⊥ b)", "relative_intensity": 1, "raman_active": false, "kinetic_energy": "O 61%, Ca 27%"}, {"frequency_cm-1": 166, "symmetry": "Bg", "relative_intensity": null, "raman_active": true, "kinetic_energy": "O 60%, Ca 32%"}, {"frequency_cm-1": 174, "symmetry": "Au (∥ b)", "relative_intensity": 0, "raman_active": false, "kinetic_energy": "O 94%", "motion": "turns SeO₄ groups"}, {"frequency_cm-1": 182, "symmetry": "Ag", "relative_intensity": null, "raman_active": true, "kinetic_energy": "O 77%", "motion": "shifts H₂O groups"}, {"frequency_cm-1": 185, "symmetry": "Au (∥ b)", "relative_intensity": 2, "raman_active": false, "kinetic_energy": "Ca 54%, O 31%"}, {"frequency_cm-1": 197, "symmetry": "Bu (⊥ b)", "relative_intensity": 4, "raman_active": false, "kinetic_energy": "Ca 54%, O 40%"}, {"frequency_cm-1": 201, "symmetry": "Bg", "relative_intensity": null, "raman_active": true, "kinetic_energy": "Ca 46%, O 37%"}, {"frequency_cm-1": 212, "symmetry": "Bu (⊥ b)", "relative_intensity": 4, "raman_active": false, "kinetic_energy": "O 68%"}, {"frequency_cm-1": 213, "symmetry": "Ag", "relative_intensity": null, "raman_active": true, "kinetic_energy": "O 58%, Ca 35%"}, {"frequency_cm-1": 223, "symmetry": "Bu (⊥ b)", "relative_intensity": 5, "raman_active": false, "kinetic_energy": "O 66%, Ca 27%", "motion": "turns SeO₄ groups"}, {"frequency_cm-1": 235, "symmetry": "Au (∥ b)", "relative_intensity": 2, "raman_active": false, "kinetic_energy": "O 84%", "motion": "shifts H₂O groups"}, {"frequency_cm-1": 241, "symmetry": "Bg", "relative_intensity": null, "raman_active": true, "kinetic_energy": "O 73%, Ca 18%"}, {"frequency_cm-1": 304, "symmetry": "Ag", "relative_intensity": null, "raman_active": true, "kinetic_energy": "O 97%", "motion": "bends SeO₄ groups"}, {"frequency_cm-1": 308, "symmetry": "Au (∥ b)", "relative_intensity": 0, "raman_active": false, "kinetic_energy": "O 91%", "motion": "bends SeO₄ groups"}, {"frequency_cm-1": 330, "symmetry": "Ag", "relative_intensity": null, "raman_active": true, "kinetic_energy": "O 81%"}, {"frequency_cm-1": 332, "symmetry": "Bu (⊥ b)", "relative_intensity": 1, "raman_active": false, "kinetic_energy": "O 63%, Ca 28%", "motion": "shifts H₂O groups"}, {"frequency_cm-1": 352, "symmetry": "Bg", "relative_intensity": null, "raman_active": true, "kinetic_energy": "O 60%, Ca 32%", "motion": "shifts H₂O groups"}, {"frequency_cm-1": 353, "symmetry": "Au (∥ b)", "relative_intensity": 0, "raman_active": false, "kinetic_energy": "O 71%, Ca 17%"}, {"frequency_cm-1": 373, "symmetry": "Au (∥ b)", "relative_intensity": 4, "raman_active": false, "kinetic_energy": "O 77%, Se 18%", "motion": "bends SeO₄ groups"}, {"frequency_cm-1": 380, "symmetry": "Bu (⊥ b)", "relative_intensity": 6, "raman_active": false, "kinetic_energy": "O 77%, Se 19%", "motion": "bends SeO₄ groups"}, {"frequency_cm-1": 395, "symmetry": "Ag", "relative_intensity": null, "raman_active": true, "kinetic_energy": "O 91%", "motion": "bends SeO₄ groups"}, {"frequency_cm-1": 395, "symmetry": "Bg", "relative_intensity": null, "raman_active": true, "kinetic_energy": "O 74%, Se 18%", "motion": "bends SeO₄ groups"}, {"frequency_cm-1": 415, "symmetry": "Au (∥ b)", "relative_intensity": 0, "raman_active": false, "kinetic_energy": "O 97%", "motion": "bends SeO₄ groups"}, {"frequency_cm-1": 421, "symmetry": "Ag", "relative_intensity": null, "raman_active": true, "kinetic_energy": "O 77%", "motion": "bends SeO₄ groups"}, {"frequency_cm-1": 455, "symmetry": "Bu (⊥ b)", "relative_intensity": 0, "raman_active": false, "kinetic_energy": "O 58%, Se 23%", "motion": "bends SeO₄ groups"}, {"frequency_cm-1": 478, "symmetry": "Bg", "relative_intensity": null, "raman_active": true, "kinetic_energy": "O 75%, Se 21%", "motion": "bends SeO₄ groups"}, {"frequency_cm-1": 497, "symmetry": "Bu (⊥ b)", "relative_intensity": 15, "raman_active": false, "kinetic_energy": "H 85%", "motion": "turns H₂O groups"}, {"frequency_cm-1": 552, "symmetry": "Au (∥ b)", "relative_intensity": 0, "raman_active": false, "kinetic_energy": "H 94%", "motion": "turns H₂O groups"}, {"frequency_cm-1": 560, "symmetry": "Bg", "relative_intensity": null, "raman_active": true, "kinetic_energy": "H 88%", "motion": "turns H₂O groups"}, {"frequency_cm-1": 571, "symmetry": "Bu (⊥ b)", "relative_intensity": 8, "raman_active": false, "kinetic_energy": "H 90%", "motion": "turns H₂O groups"}, {"frequency_cm-1": 594, "symmetry": "Bg", "relative_intensity": null, "raman_active": true, "kinetic_energy": "H 95%", "motion": "turns H₂O groups"}, {"frequency_cm-1": 609, "symmetry": "Ag", "relative_intensity": null, "raman_active": true, "kinetic_energy": "H 96%", "motion": "turns H₂O groups"}, {"frequency_cm-1": 619, "symmetry": "Au (∥ b)", "relative_intensity": 3, "raman_active": false, "kinetic_energy": "H 90%", "motion": "turns H₂O groups"}, {"frequency_cm-1": 624, "symmetry": "Bg", "relative_intensity": null, "raman_active": true, "kinetic_energy": "H 95%", "motion": "turns H₂O groups"}, {"frequency_cm-1": 656, "symmetry": "Bu (⊥ b)", "relative_intensity": 2, "raman_active": false, "kinetic_energy": "H 96%", "motion": "turns H₂O groups"}, {"frequency_cm-1": 659, "symmetry": "Ag", "relative_intensity": null, "raman_active": true, "kinetic_energy": "H 93%", "motion": "turns H₂O groups"}, {"frequency_cm-1": 687, "symmetry": "Au (∥ b)", "relative_intensity": 3, "raman_active": false, "kinetic_energy": "H 92%", "motion": "turns H₂O groups"}, {"frequency_cm-1": 735, "symmetry": "Ag", "relative_intensity": null, "raman_active": true, "kinetic_energy": "H 92%", "motion": "turns H₂O groups"}, {"frequency_cm-1": 843, "symmetry": "Au (∥ b)", "relative_intensity": 6, "raman_active": false, "kinetic_energy": "O 91%", "motion": "stretches Se–O"}, {"frequency_cm-1": 854, "symmetry": "Ag", "relative_intensity": null, "raman_active": true, "kinetic_energy": "O 94%", "motion": "stretches Se–O"}, {"frequency_cm-1": 856, "symmetry": "Bg", "relative_intensity": null, "raman_active": true, "kinetic_energy": "O 78%, Se 21%", "motion": "stretches Se–O antisymmetrically"}, {"frequency_cm-1": 858, "symmetry": "Bu (⊥ b)", "relative_intensity": 17, "raman_active": false, "kinetic_energy": "O 79%, Se 20%", "motion": "stretches Se–O antisymmetrically"}, {"frequency_cm-1": 887, "symmetry": "Au (∥ b)", "relative_intensity": 12, "raman_active": false, "kinetic_energy": "O 86%", "motion": "stretches Se–O"}, {"frequency_cm-1": 890, "symmetry": "Bu (⊥ b)", "relative_intensity": 16, "raman_active": false, "kinetic_energy": "O 78%, Se 21%", "motion": "stretches Se–O antisymmetrically"}, {"frequency_cm-1": 904, "symmetry": "Ag", "relative_intensity": null, "raman_active": true, "kinetic_energy": "O 83%, Se 15%", "motion": "stretches Se–O antisymmetrically"}, {"frequency_cm-1": 905, "symmetry": "Bg", "relative_intensity": null, "raman_active": true, "kinetic_energy": "O 81%, Se 19%", "motion": "stretches Se–O antisymmetrically"}, {"frequency_cm-1": 1630, "symmetry": "Bu (⊥ b)", "relative_intensity": 4, "raman_active": false, "kinetic_energy": "H 93%", "motion": "bends H₂O groups"}, {"frequency_cm-1": 1637, "symmetry": "Ag", "relative_intensity": null, "raman_active": true, "kinetic_energy": "H 93%", "motion": "bends H₂O groups"}, {"frequency_cm-1": 1700, "symmetry": "Bg", "relative_intensity": null, "raman_active": true, "kinetic_energy": "H 94%", "motion": "bends H₂O groups"}, {"frequency_cm-1": 1705, "symmetry": "Au (∥ b)", "relative_intensity": 2, "raman_active": false, "kinetic_energy": "H 94%", "motion": "bends H₂O groups"}, {"frequency_cm-1": 3477, "symmetry": "Bg", "relative_intensity": null, "raman_active": true, "kinetic_energy": "H 96%", "motion": "stretches O–H symmetrically"}, {"frequency_cm-1": 3483, "symmetry": "Au (∥ b)", "relative_intensity": 4, "raman_active": false, "kinetic_energy": "H 96%", "motion": "stretches O–H symmetrically"}, {"frequency_cm-1": 3494, "symmetry": "Bu (⊥ b)", "relative_intensity": 69, "raman_active": false, "kinetic_energy": "H 95%", "motion": "stretches O–H"}, {"frequency_cm-1": 3503, "symmetry": "Ag", "relative_intensity": null, "raman_active": true, "kinetic_energy": "H 94%", "motion": "stretches O–H"}, {"frequency_cm-1": 3515, "symmetry": "Bu (⊥ b)", "relative_intensity": 8, "raman_active": false, "kinetic_energy": "H 93%", "motion": "stretches O–H"}, {"frequency_cm-1": 3521, "symmetry": "Ag", "relative_intensity": null, "raman_active": true, "kinetic_energy": "H 95%", "motion": "stretches O–H"}, {"frequency_cm-1": 3545, "symmetry": "Bg", "relative_intensity": null, "raman_active": true, "kinetic_energy": "H 92%", "motion": "stretches O–H antisymmetrically"}, {"frequency_cm-1": 3575, "symmetry": "Au (∥ b)", "relative_intensity": 100, "raman_active": false, "kinetic_energy": "H 93%", "motion": "stretches O–H antisymmetrically"}]}, "structure": {"cell": {"a": 6.472, "b": 15.383, "c": 5.78, "beta": 116.8}, "sites": [["Ca", "4e", 0, 0.1678, 0.25], ["H", "8f", 0.2447, 0.0038, 0.574], ["H", "8f", 0.2443, 0.4154, 0.2575], ["Se", "4e", 0, 0.6707, 0.25], ["O", "8f", 0.1, 0.2691, 0.5884], ["O", "8f", 0.2227, 0.0666, 0.567], ["O", "8f", 0.2253, 0.3882, 0.9417]], "relaxed_in": "r²SCAN+rVV10", "starting_structure": "a calculated one from the Materials Project"}, "ground_state": {"method": "r²SCAN+rVV10", "program": "dft", "energy_above_hull_meV_per_atom": 3, "magnetic_order": "none"}, "notes_on_the_results": {"notes": ["The Born charges, as means over directions and each element's atoms, are 2.48 for Ca, 0.60 for H, 3.25 for Se and −1.35 for O. A line's dipole needn't follow from the mean Born charges, since their principal values run from 0.26 to 1.21 for H and from −2.26 to −0.86 for O."]}, "run_times": {"this_property": ["r²SCAN+rVV10 finite-difference Γ-point phonons with their ground state (24 atoms, 40 k-points): 1.9 min on 16 vCPUs (AMD EPYC).", "r²SCAN DFPT permittivity and Born charges with their ground state (24 atoms, 40 k-points, further k-points of its own for the field's response): 15 s on 16 vCPUs (AMD EPYC).", "Together these used 34 vCPU-minutes."]}}